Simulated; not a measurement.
{"formula": "Ti4FeSb2", "space_group": "I4/mcm", "property": "orbital make-up of the electronic states", "method": {"name": "r²SCAN, with Löwdin's projections of the states", "program": "our DFT code", "known_error": "In our tests on 61 crystals, our DFT code and VASP agreed within 0.05 eV on a centre and 1 point on a share nine times in ten, but another choice of orbitals often changes a share by 10 to 60% of itself, and typically moves a centre by 0.1 eV, or by 0.3 for an early metal's d and 0.7 for a metal's p."}, "notes": ["Our DFT code projects the states on free atoms' orbitals, made orthogonal by Löwdin's method, and our own script averages over energy, so counts and shares are approximate.", "A shell's centre is the mean energy of the middle 80% of its filled states, over all its element's atoms, and its marks are the means around their 10% and 90% points. Its count includes its share of the bonds, so a formally empty shell has one too.", "Energies are from the Fermi level, and states are counted down to −12 eV, or −17 for Ti 3d, Sb 5s and Sb 5p. A shell may have gaps between its marks, so its centre is a mean and needn't be a level. Weight in a distant band can pull a mark far out, and the centre too.", "Densities of states are of both spins, and are converged to about 5%, except beside narrow peaks and in dips. Those at the Fermi level are averaged over about 0.1 eV, so beside a steep edge they take in its tail.", "The rest of the states lies in shells that aren't named, such as most elements' outer s, or in no orbital, as between the atoms. Most metals' empty p shells aren't projected on, so their neighbours' counts and shares take in part of that weight.", "These states are calculated without spin–orbit coupling, which would split Sb 5p.", "The remaining notes are on the crystal's structure and ground state.", "r²SCAN puts the magnetic metals Cr, Fe and Co too low in energy beside many of their compounds, so one that has been made can seem unstable, most of all where that element is among its competing phases.", "r²SCAN can give a metal moments that are too large, or that the real one lacks, and can choose the wrong order."], "structure": {"cell": {"a": 10.388, "c": 4.829}, "sites": [["Ti", "16k", 0.0827, 0.2011, 0], ["Fe", "4a", 0, 0, 0.25], ["Sb", "8h", 0.1442, 0.6442, 0]], "relaxed_in": "r²SCAN", "starting_structure": "a calculated one, made by putting other elements into a structure from the Materials Project or the Crystallography Open Database and relaxing it with the learned potential PET-OMat"}, "values": {"filled_shells": {"Ti 3d": {"electrons_per_atom": 3.0, "centre_eV": -1.66, "lower_mark_eV": -4.0, "upper_mark_eV": -0.3}, "Fe 3d": {"electrons_per_atom": 6.8, "centre_eV": -2.45, "lower_mark_eV": -3.8, "upper_mark_eV": -1.0}, "Sb 5s": {"electrons_per_atom": 1.6, "centre_eV": -9.83, "lower_mark_eV": -10.7, "upper_mark_eV": -6.3}, "Sb 5p": {"electrons_per_atom": 3.8, "centre_eV": -3.13, "lower_mark_eV": -5.0, "upper_mark_eV": -1.0}}, "states_at_the_fermi_level_per_eV_per_atom": 0.56, "mean_states_per_eV_per_atom_in_ranges_from_the_fermi_level": {"−1.5 to 0 eV": 0.91, "−0.3 to 0 eV": 0.94, "0 to 0.3 eV": 0.46, "0 to 1.5 eV": 1.04}, "shares_at_the_fermi_level_percent": {"Ti 3d": 76, "Fe 3d": 15, "Sb 5p": 4, "the rest": 5}, "states_at_the_fermi_level_per_eV_per_atom_of_its_element": {"Ti 3d": 0.75, "Fe 3d": 0.58, "Sb 5s": 0.006, "Sb 5p": 0.08}}, "ground_state": {"method": "r²SCAN", "program": "our DFT code", "energy_above_hull_meV_per_atom": 33, "magnetic_order": "antiferromagnetic"}, "notes_on_the_results": {"notes": ["Within 1.5 eV of the Fermi level the density of states, per eV and atom and averaged over about 0.1 eV, is highest (1.50) at +0.60 eV. Within 1.5 eV of the Fermi level it is lowest (0.45) at +0.10 eV."]}, "run_times": {"this_property": ["Our DFT code, r²SCAN single point with density of states (28 atoms, 128 k-points, 686-point k-mesh for the density of states, spin-polarised): 2.9 min on 16 vCPUs (AMD EPYC)."]}}